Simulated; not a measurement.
{"formula": "La2Cu3ZnGe4", "space_group": "P-4m2", "property": "Bader charges", "method": {"name": "r²SCAN, with Bader's analysis of the density", "program": "our DFT code", "known_error": "In our tests on over 100 crystals, our DFT code's and VASP's mean charges of an element differed by 0.01 e in the median, and by about 0.3 e at most, in perchlorates, where our DFT code's match a calculation with all the electrons."}, "notes": ["Sites are numbered by element in the order of the structure's list, and are given only where an element's atoms differ by 0.05 e or more.", "A Bader charge is not an oxidation state: in a salt it's usually smaller, and in an alloy it also counts how the atoms share the space.", "Our own script averages the atoms' charges, and gives any maximum of the density on a bond between two like atoms of a non-metal or metalloid to those atoms.", "Electrons between the atoms, as in an electride, count as an atom's unless the density has a maximum there."], "structure": {"cell": {"a": 4.263, "c": 10.129}, "sites": [["La", "2g", 0, 0.5, 0.2514], ["Cu", "1a", 0, 0, 0], ["Cu", "2g", 0, 0.5, 0.6245], ["Zn", "1b", 0.5, 0.5, 0], ["Ge", "1c", 0.5, 0.5, 0.5], ["Ge", "1d", 0, 0, 0.5], ["Ge", "2g", 0, 0.5, 0.8639]], "relaxed_in": "r²SCAN", "starting_structure": "a calculated one from the Alexandria database"}, "values": {"mean_charges_e": {"La": 1.53, "Cu": -0.27, "Zn": 0.09, "Ge": -0.59}, "charges_of_unlike_sites_e": {"Cu1": -0.19, "Cu2": -0.31, "Ge1": -0.4, "Ge2": -0.39, "Ge3": -0.78}, "mean_basin_volumes_Å3": {"La": 21.6, "Cu": 14.9, "Zn": 15.0, "Ge": 20.2}}, "ground_state": {"method": "r²SCAN", "program": "our DFT code", "energy_above_hull_meV_per_atom": 5, "magnetic_order": "none"}, "run_times": {"this_property": ["Our DFT code, r²SCAN single point with Bader charges (10 atoms, 486 k-points): 52 s on 4 vCPUs (AMD EPYC)."]}}